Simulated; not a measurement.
{"material": "amorphous SiO₂/largely crystalline HfO₂ with an oxide layer of 75% Y and 25% B", "family": "dipole layers between amorphous silica and largely crystalline hafnia", "design": {"dopant": "Y", "codopant": "B", "share": 25}, "added_cations_1e14_per_cm2": {"B": 1.81, "Y": 5.44}, "method": "Learned potentials made this structure. NEP89 quenched the two films, and PET-MAD relaxed them, and then, with every mass set to 25 u, melted the middle of the stack at 5000 K, held it at 3200 K for 4.5 ps, cooled it to 1400 K in 9 ps and then to 100 K, and relaxed it. r²SCAN at 500 eV (PAW, Γ point, dipole correction) then relaxed it for up to 12 steps, towards 0.12 eV/Å. Atoms tagged 0 stayed where the potentials put them, and those tagged 2 moved as one body. The undoped stacks' and crystalline oxides' values were calculated beforehand in the DFT code, with the same PAW files. A threshold shift is the vacuum step of a blank, which is the same stack with a layer of HfO₂, less this stack's.", "check_against_measurements": "This method missed its check: for six elements, differences between mean shifts were 0.32 V off, where 0.25 was allowed and predicting no change gives 0.44. That supports a large change's direction, and not its size. The other quantities are unchecked. No measured shift was compared for B. Measured with Y alone, in other stacks: −0.14 V for 0.1 nm of its oxide, and −0.22 V for 0.7 nm (Zheng et al., IEEE Transactions on Electron Devices, 2022).", "limits": "There is no silicon channel, gate metal or fixed charge, and the layer was put at the interface by hand. The potentials have no explicit long-range electrostatics. PET-MAD's energies favour large dipoles more than r²SCAN's do, so it probably exaggerates differences between layers. The slab's free faces can set its gap. The melt's height is fixed by an assumed volume for each oxide, which the added thickness mostly repeats.", "note": "This is one small glass. Its step scatters from glass to glass by 0.6 to 1.2 V, depending on the layer, so only the mean of many is a prediction. A state's shares are as the DFT code divides it among the atoms, and another division would give other shares.", "zero_of_the_shifts": "The blank only adds HfO₂ to HfO₂, which should shift nothing, yet its vacuum step lies 0.26 ± 0.05 V from that of the stack with no layer, for an unknown cause. So the zero of these shifts is unsure by about that much, and those from the blank were mostly more negative than the measured ones.", "threshold_shift_of_all_cells_V": {"mean": -0.289, "standard_error": 0.069, "cells": 127, "mean_from_the_stack_with_no_layer": -0.021}, "r2SCAN": {"vacuum_step_hafnia_less_silica_eV": -0.999, "slab_gap_eV": 4.262, "highest_filled_state_shares": {"O": 0.94, "Si": 0.0, "Hf": 0.06, "Y": 0.0, "B": 0.0}, "lowest_empty_state_shares": {"O": 0.44, "Si": 0.01, "Hf": 0.54, "Y": 0.02, "B": 0.0}, "threshold_shift_V": -0.593, "largest_force_left_eV_per_angstrom": 0.602, "dopants": {"B": {"effective_coordination_number": 2.95, "oxygen_bond_angstrom": 1.373, "share_of_its_oxygens_on_Si": 0.17, "share_of_its_oxygens_on_Hf": 0.33}, "Y": {"effective_coordination_number": 5.19, "oxygen_bond_angstrom": 2.255, "share_of_its_oxygens_on_Si": 0.52, "share_of_its_oxygens_on_Hf": 0.48}}, "Si_O_Si_bridges": 41, "oxygens_on_one_Si": 15, "O_O_bonds": 0}, "structure_from_the_learned_potentials": {"cell_angstrom": [10.5, 10.5, 29.0], "elements": "O O O Si O Si O Si O O O Si Si O Si O Si O O Si O O O Si Si O O O Si Si O Si O Si O Si O Si O Si O O Si O Si O O O O Si O O O O O O O O O O Si O Si O Si O O O O O Si O O O O O Hf O Hf Hf Hf Hf O O O O Hf O O Hf O O Hf O O Hf O O Hf O O O Hf O O O O Hf O Hf Hf O O O Hf O Hf O Hf O Hf O O Hf O O O O O O O O O O Hf Hf O Hf O Hf O O Hf O O O O O O O O O O Y Y O Y B Y O O Y B Y", "tags": "00010110010111000001011011011100011010101001101101001010110000110101000111112111221121212222221222112111212122122211121211122221211211212212211211111111111111111111", "positions_angstrom": [[5.747, 2.725, 7.694], [1.735, 3.892, 5.726], [0.318, 4.396, 7.872], [6.175, 3.124, 9.242], [6.294, 5.914, 7.554], [6.364, 1.576, 11.794], [1.381, 3.851, 10.356], [0.259, 4.372, 6.245], [9.318, 0.576, 5.464], [6.2, 6.889, 15.079], [5.131, 6.697, 5.458], [10.494, 8.369, 11.946], [0.718, 4.949, 9.346], [1.084, 1.556, 11.719], [8.843, 1.992, 6.124], [10.344, 5.91, 5.841], [7.461, 5.685, 8.656], [9.013, 8.357, 6.104], [1.593, 8.544, 7.828], [7.2, 7.923, 15.92], [6.5, 4.325, 5.503], [5.743, 8.984, 9.72], [9.802, 9.87, 12.082], [5.953, 2.95, 6.105], [1.747, 7.884, 9.328], [1.422, 1.636, 14.916], [3.918, 0.04, 8.691], [9.898, 5.43, 10.156], [8.754, 5.966, 11.111], [4.33, 8.981, 9.015], [9.634, 3.344, 5.634], [9.035, 6.769, 6.306], [1.346, 0.962, 8.496], [1.303, 3.204, 11.88], [7.036, 2.932, 12.504], [6.416, 5.857, 5.925], [0.675, 8.35, 10.474], [2.049, 9.017, 6.345], [6.546, 1.791, 10.16], [10.226, 0.905, 8.527], [7.468, 6.431, 10.141], [4.352, 7.884, 7.797], [3.193, 3.701, 6.454], [1.648, 6.27, 9.183], [9.258, 4.271, 18.589], [0.735, 9.336, 5.488], [3.146, 8.373, 9.966], [2.664, 3.436, 12.711], [9.304, 1.963, 7.693], [8.756, 3.397, 12.823], [8.743, 6.346, 7.878], [9.842, 10.011, 7.8], [0.002, 3.769, 12.698], [4.4, 3.028, 5.54], [9.116, 7.449, 11.72], [3.531, 5.275, 6.935], [5.144, 3.97, 10.135], [7.007, 0.142, 12.238], [7.236, 1.981, 5.789], [2.794, 10.474, 6.453], [9.833, 9.723, 6.2], [7.792, 6.409, 5.35], [10.109, 0.912, 11.582], [9.098, 1.763, 12.496], [3.943, 6.858, 6.561], [9.672, 0.921, 10.035], [7.516, 4.09, 8.973], [0.68, 7.999, 13.312], [2.828, 7.73, 5.747], [3.059, 2.506, 7.576], [2.815, 0.906, 7.805], [6.493, 9.373, 15.682], [6.426, 7.796, 12.865], [5.882, 2.88, 20.093], [9.264, 7.8, 19.809], [2.611, 0.498, 19.084], [0.519, 5.709, 23.219], [4.88, 5.994, 13.402], [7.361, 3.262, 15.928], [0.596, 1.369, 19.193], [2.27, 8.374, 22.114], [7.518, 5.71, 23.219], [3.783, 8.424, 17.715], [5.829, 8.306, 20.008], [7.519, 6.962, 21.636], [9.437, 0.473, 19.858], [9.268, 8.373, 22.117], [2.434, 4.511, 16.321], [7.516, 4.238, 21.832], [5.765, 3.122, 22.121], [0.517, 9.488, 21.832], [9.266, 4.562, 23.646], [7.519, 0.458, 23.225], [7.516, 1.712, 21.644], [7.332, 7.453, 17.43], [0.518, 0.457, 23.226], [5.773, 9.81, 23.647], [2.268, 4.56, 23.649], [2.153, 4.198, 18.316], [2.189, 2.924, 19.984], [7.521, 9.491, 21.828], [10.039, 0.117, 14.893], [7.382, 7.155, 19.393], [1.678, 9.743, 15.327], [5.763, 1.754, 23.598], [4.793, 3.432, 14.58], [2.266, 7.002, 23.587], [0.662, 7.226, 19.214], [5.768, 7.005, 23.589], [4.017, 5.71, 23.217], [5.966, 4.203, 18.604], [4.014, 4.237, 21.829], [9.266, 9.809, 23.65], [9.27, 1.752, 23.598], [2.445, 9.889, 17.287], [0.743, 2.881, 17.743], [6.04, 0.396, 17.009], [2.265, 1.75, 23.6], [0.195, 7.875, 15.356], [5.765, 4.564, 23.643], [4.029, 1.778, 19.586], [7.892, 5.121, 19.018], [6.962, 2.41, 17.756], [2.266, 3.12, 22.124], [0.518, 6.961, 21.634], [4.018, 6.962, 21.634], [2.27, 9.808, 23.645], [9.201, 2.974, 19.61], [9.27, 7.003, 23.591], [8.656, 8.169, 15.186], [2.176, 8.334, 20.009], [0.518, 1.71, 21.642], [2.505, 6.035, 19.029], [5.46, 0.566, 18.981], [9.266, 3.122, 22.123], [3.982, 7.468, 19.41], [4.015, 1.711, 21.642], [5.771, 8.374, 22.115], [6.865, 1.406, 15.348], [4.02, 0.457, 23.225], [4.022, 9.49, 21.831], [0.069, 5.236, 18.774], [7.703, 1.213, 19.457], [0.518, 4.237, 21.832], [3.984, 0.581, 16.381], [5.413, 5.995, 19.127], [0.863, 7.973, 17.35], [8.73, 3.508, 14.461], [4.843, 1.684, 12.366], [7.661, 10.392, 17.984], [0.24, 5.989, 15.312], [8.336, 4.917, 12.216], [9.016, 3.924, 16.988], [4.347, 5.246, 15.526], [4.791, 4.015, 12.273], [0.645, 0.174, 17.666], [0.377, 3.829, 15.543], [5.845, 6.933, 13.7], [7.162, 8.74, 11.142], [4.089, 3.394, 18.256], [6.13, 4.653, 16.617], [3.616, 1.679, 14.375], [0.853, 0.377, 15.075], [8.06, 10.38, 14.276]]}, "structure_after_r2SCAN": {"cell_angstrom": [10.5, 10.5, 29.0], "elements": "O O O Si O Si O Si O O O Si Si O Si O Si O O Si O O O Si Si O O O Si Si O Si O Si O Si O Si O Si O O Si O Si O O O O Si O O O O O O O O O O Si O Si O Si O O O O O Si O O O O O Hf O Hf Hf Hf Hf O O O O Hf O O Hf O O Hf O O Hf O O Hf O O O Hf O O O O Hf O Hf Hf O O O Hf O Hf O Hf O Hf O O Hf O O O O O O O O O O Hf Hf O Hf O Hf O O Hf O O O O O O O O O O Y Y O Y B Y O O Y B Y", "tags": "00010110010111000001011011011100011010101001101101001010110000110101000111112111221121212222221222112111212122122211121211122221211211212212211211111111111111111111", "positions_angstrom": [[5.747, 2.725, 7.694], [1.735, 3.892, 5.726], [0.318, 4.396, 7.872], [6.151, 3.162, 9.213], [6.294, 5.914, 7.554], [6.215, 1.65, 11.726], [1.351, 3.861, 10.305], [0.259, 4.372, 6.245], [9.318, 0.576, 5.464], [6.039, 7.212, 14.629], [5.131, 6.697, 5.458], [10.502, 8.498, 11.829], [0.694, 4.986, 9.334], [1.033, 1.641, 11.729], [8.843, 1.992, 6.124], [10.344, 5.91, 5.841], [7.461, 5.685, 8.656], [9.013, 8.357, 6.104], [1.593, 8.544, 7.828], [7.042, 8.324, 15.321], [6.5, 4.325, 5.503], [5.851, 9.08, 9.571], [9.715, 9.947, 11.923], [5.953, 2.95, 6.105], [1.796, 7.903, 9.318], [1.101, 2.296, 14.649], [3.918, 0.04, 8.691], [9.877, 5.464, 10.147], [8.736, 6.055, 11.084], [4.382, 8.994, 9.001], [9.634, 3.344, 5.634], [9.035, 6.769, 6.306], [1.346, 0.962, 8.496], [1.224, 3.296, 11.848], [6.95, 3.002, 12.386], [6.416, 5.857, 5.925], [0.68, 8.447, 10.37], [2.049, 9.017, 6.345], [6.458, 1.809, 10.103], [10.226, 0.905, 8.527], [7.482, 6.493, 10.089], [4.352, 7.884, 7.797], [3.193, 3.701, 6.454], [1.655, 6.29, 9.203], [9.186, 5.161, 18.156], [0.735, 9.336, 5.488], [3.205, 8.366, 9.96], [2.57, 3.62, 12.663], [9.304, 1.963, 7.693], [8.636, 3.482, 12.701], [8.743, 6.346, 7.878], [9.842, 10.011, 7.8], [-0.131, 3.898, 12.55], [4.4, 3.028, 5.54], [9.172, 7.509, 11.698], [3.531, 5.275, 6.935], [5.108, 4.04, 10.039], [6.884, 0.256, 12.22], [7.236, 1.981, 5.789], [2.794, 10.474, 6.453], [9.833, 9.723, 6.2], [7.792, 6.409, 5.35], [10.069, 0.996, 11.542], [9.014, 1.844, 12.401], [3.943, 6.858, 6.561], [9.644, 1.034, 10.0], [7.516, 4.09, 8.973], [0.834, 8.332, 13.158], [2.828, 7.73, 5.747], [3.059, 2.506, 7.576], [2.815, 0.906, 7.805], [6.218, 9.715, 15.246], [6.248, 7.793, 12.354], [5.597, 3.801, 19.565], [9.207, 8.761, 19.288], [2.321, 1.422, 18.901], [0.41, 6.69, 22.64], [4.644, 6.151, 13.109], [7.121, 3.564, 15.722], [0.4, 2.357, 18.824], [2.161, 9.355, 21.535], [7.409, 6.691, 22.64], [4.034, 9.433, 17.304], [5.691, 9.17, 19.503], [7.41, 7.943, 21.056], [9.262, 1.332, 19.336], [9.159, 9.354, 21.538], [2.204, 5.298, 15.763], [7.407, 5.219, 21.252], [5.656, 4.103, 21.542], [0.408, 10.469, 21.252], [9.158, 5.543, 23.067], [7.41, 1.438, 22.646], [7.407, 2.692, 21.064], [7.392, 7.934, 16.815], [0.409, 1.438, 22.646], [5.664, 10.791, 23.068], [2.159, 5.541, 23.07], [2.037, 5.11, 17.775], [2.144, 3.916, 19.44], [7.412, 10.472, 21.249], [10.105, 0.328, 14.683], [7.338, 8.24, 18.768], [1.928, 10.659, 15.12], [5.654, 2.735, 23.019], [4.864, 3.655, 14.483], [2.157, 7.983, 23.008], [0.55, 8.033, 18.791], [5.659, 7.986, 23.01], [3.908, 6.691, 22.638], [6.071, 5.125, 18.204], [3.906, 5.218, 21.25], [9.157, 10.79, 23.07], [9.161, 2.733, 23.019], [2.16, 10.646, 17.264], [0.68, 3.711, 17.287], [5.559, 0.373, 16.889], [2.156, 2.731, 23.021], [-0.007, 8.47, 15.03], [5.656, 5.545, 23.064], [3.889, 2.698, 18.906], [7.892, 6.084, 18.645], [7.103, 3.089, 17.655], [2.157, 4.1, 21.545], [0.409, 7.942, 21.055], [3.909, 7.943, 21.055], [2.162, 10.789, 23.066], [9.354, 4.013, 19.313], [9.161, 7.984, 23.012], [8.445, 8.735, 14.55], [2.09, 9.311, 19.302], [0.409, 2.691, 21.063], [2.426, 6.913, 18.572], [5.297, 1.294, 18.776], [9.157, 4.103, 21.544], [3.928, 8.255, 18.939], [3.906, 2.692, 21.063], [5.662, 9.355, 21.536], [6.594, 1.645, 15.487], [3.911, 1.438, 22.646], [3.914, 10.471, 21.252], [0.016, 6.138, 18.194], [7.406, 1.711, 19.099], [0.409, 5.218, 21.253], [3.775, 1.502, 16.551], [5.367, 6.912, 18.494], [0.807, 8.801, 16.924], [8.593, 3.475, 14.336], [4.708, 1.833, 12.277], [7.261, 10.507, 17.917], [-0.194, 6.62, 15.109], [8.222, 5.025, 12.177], [8.857, 4.637, 16.641], [4.282, 5.525, 15.264], [4.698, 4.145, 12.142], [0.461, 1.065, 17.269], [0.133, 4.423, 15.218], [5.644, 7.074, 13.28], [7.262, 8.938, 11.028], [4.028, 4.417, 17.622], [6.198, 5.222, 16.23], [3.347, 2.001, 14.333], [0.798, 0.975, 14.88], [7.957, 10.976, 14.218]]}, "run_times": ["melt and quench of 2 cells with the learned potential PET-MAD, 64 runs (164 atoms): 1,966 to 5,581 s each on 4 vCPUs (AMD EPYC, Intel Xeon).", "r²SCAN relaxation, 127 runs (164 atoms): 121 to 955 s each on 16 vCPUs (AMD EPYC, Intel Xeon).", "HSE06 single point, 4 runs (164 atoms): 541 to 671 s each on 16 vCPUs (AMD EPYC)."]}